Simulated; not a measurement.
{"formula": "LaPtIn2", "space_group": "Cmcm", "property": "orbital make-up of the electronic states", "method": {"name": "r²SCAN, with Löwdin's projections of the states", "program": "our DFT code", "known_error": "In our tests on 61 crystals, our DFT code and VASP agreed within 0.05 eV on a centre and 1 point on a share nine times in ten, but another choice of orbitals often changes a share by 10 to 60% of itself, and typically moves a centre by 0.1 eV, or by 0.3 for an early metal's d and 0.7 for a metal's p."}, "notes": ["Our DFT code projects the states on free atoms' orbitals, made orthogonal by Löwdin's method, and our own script averages over energy, so counts and shares are approximate.", "A shell's centre is the mean energy of the middle 80% of its filled states, over all its element's atoms, and its marks are the means around their 10% and 90% points. Its count includes its share of the bonds, so a formally empty shell has one too.", "Energies are from the Fermi level, and states are counted down to −12 eV, or −17 for La 5d, In 5s and In 5p. A shell may have gaps between its marks, so its centre is a mean and needn't be a level. Weight in a distant band can pull a mark far out, and the centre too.", "Densities of states are of both spins, and are converged to about 5%, except beside narrow peaks and in dips. Those at the Fermi level are averaged over about 0.1 eV, so beside a steep edge they take in its tail.", "The rest of the states lies in shells that aren't named, such as most elements' outer s, or in no orbital, as between the atoms. Most metals' empty p shells aren't projected on, so their neighbours' counts and shares take in part of that weight.", "The d shell of La is wide enough to take in part of the neighbours' states, so its weight in the filled states and at the Fermi level can be too high.", "The f shell of La is empty in the free atom, so its count is mixed in from other states, and its weight in the filled states and at the Fermi level depends much on the projection.", "These states are calculated without spin–orbit coupling, which would split In 5p and Pt 5d."], "values": {"filled_shells": {"La 5d": {"electrons_per_atom": 2.1, "centre_eV": -2.43, "lower_mark_eV": -6.3, "upper_mark_eV": -0.2}, "La 4f": {"electrons_per_atom": 0.2, "centre_eV": -1.85, "lower_mark_eV": -4.2, "upper_mark_eV": -0.2}, "Pt 5d": {"electrons_per_atom": 8.9, "centre_eV": -3.32, "lower_mark_eV": -4.5, "upper_mark_eV": -2.1}, "In 5s": {"electrons_per_atom": 1.1, "centre_eV": -5.84, "lower_mark_eV": -8.0, "upper_mark_eV": -1.8}, "In 5p": {"electrons_per_atom": 2.1, "centre_eV": -2.73, "lower_mark_eV": -6.4, "upper_mark_eV": -0.4}}, "states_at_the_fermi_level_per_eV_per_atom": 0.67, "mean_states_per_eV_per_atom_in_ranges_from_the_fermi_level": {"−1.5 to 0 eV": 0.55, "−0.3 to 0 eV": 0.73, "0 to 0.3 eV": 0.42, "0 to 1.5 eV": 0.5}, "shares_at_the_fermi_level_percent": {"In 5p": 39, "La 5d": 39, "Pt 5d": 6, "In 5s": 5, "La 4f": 3, "the rest": 8}, "states_at_the_fermi_level_per_eV_per_atom_of_its_element": {"La 5d": 1.05, "La 4f": 0.076, "Pt 5d": 0.16, "In 5s": 0.062, "In 5p": 0.52}}, "structure": {"cell": {"a": 4.588, "b": 10.911, "c": 7.603}, "sites": [["La", "4c", 0, 0.0736, 0.25], ["Pt", "4c", 0, 0.7889, 0.25], ["In", "8f", 0, 0.3583, 0.052]], "relaxed_in": "r²SCAN", "starting_structure": "a calculated one from the Alexandria database"}, "ground_state": {"method": "r²SCAN", "program": "our DFT code", "energy_above_hull_meV_per_atom": 4, "magnetic_order": "none"}, "notes_on_the_results": {"notes": ["Within 1.5 eV of the Fermi level the density of states, per eV and atom and averaged over about 0.1 eV, is highest (0.95) at +1.30 eV. Within 1.5 eV of the Fermi level it is lowest (0.20) at +0.60 eV."]}, "run_times": {"this_property": ["Our DFT code, r²SCAN single point with density of states (8 atoms, 405 k-points, 2,304-point k-mesh for the density of states): 28 s on 16 vCPUs (AMD EPYC)."]}}